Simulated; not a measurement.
{"formula": "BaMnSe3", "space_group": "P2_1/m", "property": "orbital make-up of the electronic states", "method": {"name": "r²SCAN+rVV10, with Löwdin's projections of the states", "program": "our DFT code", "known_error": "In our tests on 61 crystals, our DFT code and VASP agreed within 0.05 eV on a centre and 1 point on a share nine times in ten, but another choice of orbitals often changes a share by 10 to 60% of itself, and typically moves a centre by 0.1 eV, or by 0.3 for an early metal's d and 0.7 for a metal's p."}, "notes": ["Our DFT code projects the states on free atoms' orbitals, made orthogonal by Löwdin's method, and our own script averages over energy, so counts and shares are approximate.", "A shell's centre is the mean energy of the middle 80% of its filled states, over all its element's atoms, and its marks are the means around their 10% and 90% points. Its count includes its share of the bonds, so a formally empty shell has one too.", "Energies are from the Fermi level, and states are counted down to −12 eV, or −17 for Ba 5p and Se 4p. A shell may have gaps between its marks, so its centre is a mean and needn't be a level. Weight in a distant band can pull a mark far out, and the centre too.", "Densities of states are of both spins, and are converged to about 5%, except beside narrow peaks and in dips. Those at the Fermi level are averaged over about 0.1 eV, so beside a steep edge they take in its tail.", "The rest of the states lies in shells that aren't named, such as most elements' outer s, or in no orbital, as between the atoms. Most metals' empty p shells aren't projected on, so their neighbours' counts and shares take in part of that weight.", "The empty d shell of Ba is projected on for the shares, and not for the counts.", "The d shell of Ba is wide enough to take in part of the neighbours' states, so its weight at the Fermi level can be too high.", "These states are calculated without spin–orbit coupling, which would split Ba 5p and Se 4p.", "The remaining notes are on the crystal's structure and ground state.", "Without a U, r²SCAN+rVV10 can turn an insulating sulfide or selenide with moments into a metal, as r²SCAN did GaV₄S₈ in our tests, though most such metals had no gap in HSE06 either.", "r²SCAN+rVV10 can give a metal moments that are too large, or that the real one lacks, and can choose the wrong order."], "structure": {"cell": {"a": 5.998, "b": 6.618, "c": 6.511, "beta": 93.57}, "sites": [["Ba", "2e", 0.2239, 0.25, 0.3682], ["Mn", "2e", 0.5499, 0.25, 0.9159], ["Se", "2e", 0.7291, 0.25, 0.598], ["Se", "4f", 0.2489, 0.0038, 0.8787]], "relaxed_in": "r²SCAN+rVV10", "starting_structure": "a calculated one from the Alexandria database"}, "values": {"filled_shells": {"Ba 5p": {"electrons_per_atom": 6.0, "centre_eV": -13.03, "lower_mark_eV": -13.6, "upper_mark_eV": -12.2}, "Mn 3d": {"electrons_per_atom": 5.4, "centre_eV": -3.17, "lower_mark_eV": -4.5, "upper_mark_eV": -1.3}, "Se 4p": {"electrons_per_atom": 4.8, "centre_eV": -2.57, "lower_mark_eV": -4.6, "upper_mark_eV": -0.8}}, "states_at_the_fermi_level_per_eV_per_atom": 0.3, "mean_states_per_eV_per_atom_in_ranges_from_the_fermi_level": {"−1.5 to 0 eV": 0.66, "−0.3 to 0 eV": 0.31, "0 to 0.3 eV": 0.28, "0 to 1.5 eV": 0.27}, "shares_at_the_fermi_level_percent": {"Se 4p": 77, "Mn 3d": 16, "Ba 5d": 4, "the rest": 4}, "states_at_the_fermi_level_per_eV_per_atom_of_its_element": {"Ba 5d": 0.058, "Mn 3d": 0.24, "Se 4p": 0.38}}, "ground_state": {"method": "r²SCAN+rVV10", "program": "our DFT code", "energy_above_hull_meV_per_atom": 81, "magnetic_order": "ferromagnetic"}, "notes_on_the_results": {"notes": ["Within 1.5 eV of the Fermi level the density of states, per eV and atom and averaged over about 0.1 eV, is highest (1.03) at −1.40 eV. Within 1.5 eV of the Fermi level it is lowest (0.20) at +0.65 eV.", "The remaining notes are on the crystal's structure and ground state.", "Another structure of this formula, one from Alexandria in space group C2/m, lies 55 meV per atom below the crystal."]}, "run_times": {"this_property": ["Our DFT code, r²SCAN+rVV10 single point with density of states, 2 runs (10 atoms, 6×6×6 k-mesh, 1,100-point k-mesh for the density of states, spin-polarised): 75 s to 2.8 min each on 16 vCPUs.", "Of these, the runs added for the analysis of the shells (methods run: r²SCAN+rVV10) used 45 vCPU-minutes.", "Of these, the runs added for the analysis of the Fermi level (methods run: r²SCAN+rVV10) used 20 vCPU-minutes.", "A calculation may also rest on runs that weren't added for it."]}}